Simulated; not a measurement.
{"material": "amorphous SiO₂/largely crystalline HfO₂ with an oxide layer of 50% Ba and 50% Mg", "family": "dipole layers between amorphous silica and largely crystalline hafnia", "design": {"dopant": "Ba", "codopant": "Mg", "share": 50}, "added_cations_1e14_per_cm2": {"Ba": 3.63, "Mg": 3.63}, "method": "Learned potentials made this structure. NEP89 quenched the two films, and PET-MAD relaxed them, and then, with every mass set to 25 u, melted the middle of the stack at 5000 K, held it at 3200 K for 4.5 ps, cooled it to 1400 K in 9 ps and then to 100 K, and relaxed it. r²SCAN at 500 eV (PAW, Γ point, dipole correction) then relaxed it for up to 12 steps, towards 0.12 eV/Å. Atoms tagged 0 stayed where the potentials put them, and those tagged 2 moved as one body. The undoped stacks' and crystalline oxides' values were calculated beforehand in the DFT code, with the same PAW files. A threshold shift is the vacuum step of a blank, which is the same stack with a layer of HfO₂, less this stack's.", "check_against_measurements": "This method missed its check: for six elements, differences between mean shifts were 0.32 V off, where 0.25 was allowed and predicting no change gives 0.44. That supports a large change's direction, and not its size. The other quantities are unchecked. No measured shift was compared for Ba.", "limits": "There is no silicon channel, gate metal or fixed charge, and the layer was put at the interface by hand. The potentials have no explicit long-range electrostatics. PET-MAD's energies favour large dipoles more than r²SCAN's do, so it probably exaggerates differences between layers. The slab's free faces can set its gap. The melt's height is fixed by an assumed volume for each oxide, which the added thickness mostly repeats.", "note": "This is one small glass. Its step scatters from glass to glass by 0.6 to 1.2 V, depending on the layer, so only the mean of many is a prediction. A state's shares are as the DFT code divides it among the atoms, and another division would give other shares.", "zero_of_the_shifts": "The blank only adds HfO₂ to HfO₂, which should shift nothing, yet its vacuum step lies 0.26 ± 0.05 V from that of the stack with no layer, for an unknown cause. So the zero of these shifts is unsure by about that much, and those from the blank were mostly more negative than the measured ones.", "threshold_shift_of_all_cells_V": {"mean": -0.983, "standard_error": 0.074, "cells": 128, "mean_from_the_stack_with_no_layer": -0.718}, "r2SCAN": {"vacuum_step_hafnia_less_silica_eV": 0.767, "slab_gap_eV": 3.149, "highest_filled_state_shares": {"O": 0.96, "Si": 0.0, "Hf": 0.04, "Mg": 0.0, "Ba": 0.0}, "lowest_empty_state_shares": {"O": 0.67, "Si": 0.2, "Hf": 0.0, "Mg": 0.02, "Ba": 0.11}, "threshold_shift_V": -2.182, "largest_force_left_eV_per_angstrom": 0.112, "dopants": {"Ba": {"effective_coordination_number": 5.47, "oxygen_bond_angstrom": 2.725, "share_of_its_oxygens_on_Si": 0.39, "share_of_its_oxygens_on_Hf": 0.7}, "Mg": {"effective_coordination_number": 3.99, "oxygen_bond_angstrom": 1.975, "share_of_its_oxygens_on_Si": 0.58, "share_of_its_oxygens_on_Hf": 0.58}}, "Si_O_Si_bridges": 42, "oxygens_on_one_Si": 12, "O_O_bonds": 0}, "structure_from_the_learned_potentials": {"cell_angstrom": [10.5, 10.5, 29.0], "elements": "O O O O O Si Si O Si Si Si O Si Si O O O Si O Si Si O O Si Si Si O O O O O Si O O O O O O O O Si O O O Si O O O O O O O O Si O O O Si Si O Si Si Si O Si O Si O O O O O Hf O O O Hf O Hf O O O O O O O Hf O O O Hf Hf O O O O Hf O O O O O O Hf Hf O Hf O Hf O O Hf O O Hf Hf O O Hf O Hf O Hf O Hf O Hf O O Hf O Hf O O Hf O O O O O O O Hf Hf Mg O O O O O O Ba Ba O Ba Mg O Ba Mg Mg", "tags": "1010110000001111001011010011000100110011101000010101110010110100101101102112222212121122122122212121111111122221112221122112111222121212212112111111111111111111", "positions_angstrom": [[1.71, 9.124, 11.548], [6.463, 9.793, 5.324], [9.994, 7.478, 15.41], [7.145, 3.904, 5.704], [7.649, 0.937, 14.728], [9.456, 0.852, 9.128], [5.062, 9.721, 6.162], [4.737, 3.018, 6.248], [2.286, 0.317, 6.241], [1.471, 7.931, 7.51], [6.609, 5.971, 8.597], [3.157, 4.156, 7.978], [3.105, 5.426, 11.884], [8.527, 7.848, 16.01], [1.325, 8.255, 9.119], [4.674, 4.917, 11.826], [5.326, 6.929, 8.222], [5.747, 4.28, 6.439], [3.224, 7.021, 12.098], [3.699, 2.698, 7.437], [1.42, 9.624, 10.024], [6.515, 3.14, 11.507], [3.79, 0.089, 5.605], [5.684, 1.786, 11.987], [8.681, 3.822, 6.272], [6.807, 9.943, 8.591], [10.387, 10.244, 9.942], [2.823, 8.881, 13.938], [4.597, 8.189, 6.052], [6.177, 4.528, 7.99], [0.676, 4.201, 8.616], [3.453, 1.557, 9.864], [8.748, 3.639, 7.892], [8.982, 10.395, 5.384], [6.774, 8.234, 12.229], [6.667, 5.718, 10.188], [1.889, 9.407, 6.953], [8.011, 6.479, 7.876], [9.737, 2.264, 9.862], [7.834, 0.597, 9.169], [2.144, 4.135, 9.261], [4.516, 2.015, 8.656], [5.402, 1.832, 13.588], [9.978, 0.842, 7.6], [9.97, 1.032, 5.985], [5.452, 10.163, 7.701], [8.366, 7.775, 5.561], [2.294, 2.678, 9.973], [2.732, 6.909, 7.258], [2.639, 0.147, 9.638], [0.962, 0.732, 5.377], [6.577, 0.365, 18.478], [4.384, 9.321, 11.758], [3.053, 8.596, 12.378], [9.45, 2.54, 5.625], [2.49, 1.681, 7.115], [7.252, 5.466, 12.614], [7.912, 9.303, 5.902], [5.989, 9.361, 11.454], [6.382, 9.06, 9.87], [9.066, 6.73, 6.616], [6.264, 4.794, 11.538], [4.341, 6.862, 6.912], [4.889, 5.607, 6.008], [6.522, 2.023, 14.822], [9.337, 5.275, 5.934], [9.702, 3.791, 9.231], [6.493, 0.409, 11.696], [0.046, 7.358, 6.946], [2.468, 5.248, 10.376], [9.327, 4.768, 10.43], [7.828, 9.237, 7.536], [9.657, 9.394, 22.136], [10.277, 7.527, 18.112], [1.767, 2.044, 18.586], [0.27, 0.645, 21.857], [6.989, 7.644, 23.228], [5.837, 2.394, 23.667], [4.398, 2.393, 22.147], [3.029, 9.386, 23.609], [9.109, 9.424, 19.79], [0.585, 5.895, 23.673], [3.686, 3.724, 15.256], [5.838, 5.898, 23.667], [1.429, 9.73, 19.181], [9.556, 2.42, 20.051], [6.989, 4.145, 23.233], [3.028, 5.889, 23.621], [4.021, 0.63, 17.891], [0.271, 4.143, 21.86], [9.654, 2.395, 22.139], [5.408, 4.43, 15.679], [2.992, 0.643, 21.662], [5.518, 4.143, 21.851], [3.029, 2.385, 23.626], [1.274, 4.692, 17.227], [9.656, 5.895, 22.136], [1.137, 2.575, 15.578], [0.586, 2.392, 23.676], [2.288, 6.548, 15.488], [9.313, 4.078, 17.681], [4.317, 2.202, 19.96], [5.295, 6.258, 15.003], [5.428, 2.166, 18.343], [1.906, 4.616, 15.08], [9.678, 5.867, 20.015], [10.124, 5.758, 16.744], [5.519, 7.641, 21.841], [4.4, 5.891, 22.146], [2.995, 7.631, 21.661], [8.276, 2.398, 23.605], [5.486, 6.17, 18.673], [6.998, 3.583, 14.689], [4.214, 7.466, 17.726], [1.737, 7.64, 23.246], [1.736, 4.14, 23.252], [8.245, 4.144, 21.648], [9.663, 0.995, 17.861], [8.481, 7.461, 19.338], [8.245, 0.649, 21.648], [6.986, 0.645, 23.23], [4.285, 5.872, 20.061], [2.814, 0.647, 19.569], [8.276, 9.395, 23.597], [0.436, 2.72, 17.404], [4.155, 9.51, 19.954], [8.342, 0.856, 19.436], [2.993, 4.132, 21.668], [0.586, 9.392, 23.674], [4.402, 9.391, 22.139], [8.526, 9.212, 16.892], [1.738, 0.641, 23.248], [5.398, 4.351, 17.671], [0.273, 7.645, 21.852], [8.518, 4.154, 19.569], [5.838, 9.394, 23.66], [8.277, 5.898, 23.6], [10.321, 4.899, 14.95], [8.247, 7.642, 21.645], [5.165, 9.36, 16.116], [7.158, 2.661, 19.23], [5.516, 0.645, 21.845], [0.04, 9.595, 17.772], [5.139, 9.333, 18.184], [6.536, 6.983, 13.691], [7.508, 8.145, 14.826], [6.57, 8.026, 18.847], [5.646, 2.079, 16.194], [2.202, 4.733, 13.01], [7.245, 5.705, 19.509], [8.157, 6.559, 16.977], [2.026, 6.972, 19.431], [8.874, 7.158, 10.996], [4.258, 1.631, 11.251], [3.17, 0.823, 15.386], [4.061, 7.624, 15.729], [1.244, 9.661, 16.268], [9.208, 3.525, 13.184], [1.294, 8.168, 15.056], [7.016, 9.876, 15.665]]}, "structure_after_r2SCAN": {"cell_angstrom": [10.5, 10.5, 29.0], "elements": "O O O O O Si Si O Si Si Si O Si Si O O O Si O Si Si O O Si Si Si O O O O O Si O O O O O O O O Si O O O Si O O O O O O O O Si O O O Si Si O Si Si Si O Si O Si O O O O O Hf O O O Hf O Hf O O O O O O O Hf O O O Hf Hf O O O O Hf O O O O O O Hf Hf O Hf O Hf O O Hf O O Hf Hf O O Hf O Hf O Hf O Hf O Hf O O Hf O Hf O O Hf O O O O O O O Hf Hf Mg O O O O O O Ba Ba O Ba Mg O Ba Mg Mg", "tags": "1010110000001111001011010011000100110011101000010101110010110100101101102112222212121122122122212121111111122221112221122112111222121212212112111111111111111111", "positions_angstrom": [[1.742, 9.192, 11.534], [6.463, 9.793, 5.324], [10.292, 7.644, 15.288], [7.145, 3.904, 5.704], [7.909, 1.173, 14.504], [9.451, 0.862, 9.128], [5.062, 9.721, 6.162], [4.737, 3.018, 6.248], [2.286, 0.317, 6.241], [1.471, 7.931, 7.51], [6.609, 5.971, 8.597], [3.157, 4.156, 7.978], [3.176, 5.494, 11.83], [8.829, 8.054, 15.845], [1.334, 8.278, 9.11], [4.749, 5.012, 11.81], [5.326, 6.929, 8.222], [5.747, 4.28, 6.439], [3.214, 7.091, 12.033], [3.699, 2.698, 7.437], [1.423, 9.652, 10.014], [6.539, 3.195, 11.41], [3.79, 0.089, 5.605], [5.747, 1.837, 11.914], [8.681, 3.822, 6.272], [6.807, 9.943, 8.591], [10.384, 10.255, 9.933], [3.046, 9.026, 13.85], [4.597, 8.189, 6.052], [6.177, 4.528, 7.99], [0.676, 4.201, 8.616], [3.455, 1.576, 9.874], [8.748, 3.639, 7.892], [8.982, 10.395, 5.384], [6.774, 8.282, 12.2], [6.718, 5.748, 10.171], [1.889, 9.407, 6.953], [8.011, 6.479, 7.876], [9.743, 2.27, 9.849], [7.83, 0.613, 9.138], [2.148, 4.154, 9.26], [4.516, 2.015, 8.656], [5.538, 1.905, 13.518], [9.978, 0.842, 7.6], [9.97, 1.032, 5.985], [5.452, 10.163, 7.701], [8.366, 7.775, 5.561], [2.305, 2.707, 9.984], [2.732, 6.909, 7.258], [2.62, 0.187, 9.6], [0.962, 0.732, 5.377], [6.933, 0.585, 18.331], [4.405, 9.364, 11.56], [3.13, 8.671, 12.301], [9.45, 2.54, 5.625], [2.49, 1.681, 7.115], [7.356, 5.538, 12.563], [7.912, 9.303, 5.902], [6.016, 9.392, 11.392], [6.434, 9.027, 9.836], [9.066, 6.73, 6.616], [6.341, 4.845, 11.532], [4.341, 6.862, 6.912], [4.889, 5.607, 6.008], [6.715, 2.186, 14.674], [9.337, 5.275, 5.934], [9.702, 3.798, 9.232], [6.52, 0.444, 11.591], [0.046, 7.358, 6.946], [2.531, 5.292, 10.323], [9.338, 4.79, 10.408], [7.828, 9.237, 7.536], [10.061, 9.611, 21.995], [10.546, 7.737, 17.977], [2.118, 2.176, 18.377], [0.674, 0.861, 21.715], [7.392, 7.86, 23.086], [6.241, 2.611, 23.525], [4.801, 2.609, 22.005], [3.433, 9.602, 23.467], [9.451, 9.652, 19.631], [0.989, 6.111, 23.531], [3.872, 3.868, 15.189], [6.241, 6.114, 23.525], [1.769, 9.9, 19.055], [9.932, 2.658, 19.877], [7.393, 4.361, 23.091], [3.432, 6.105, 23.479], [4.366, 0.823, 17.766], [0.674, 4.359, 21.718], [10.058, 2.611, 21.998], [5.606, 4.55, 15.596], [3.396, 0.859, 21.52], [5.921, 4.359, 21.709], [3.432, 2.601, 23.484], [1.514, 4.892, 17.144], [10.06, 6.111, 21.994], [1.254, 2.766, 15.488], [0.989, 2.608, 23.535], [2.578, 6.709, 15.375], [9.527, 4.262, 17.54], [4.647, 2.396, 19.826], [5.531, 6.398, 15.0], [5.768, 2.363, 18.248], [2.104, 4.796, 15.031], [10.026, 6.057, 19.858], [10.346, 5.953, 16.686], [5.922, 7.857, 21.7], [4.804, 6.107, 22.004], [3.399, 7.847, 21.519], [8.68, 2.614, 23.463], [5.835, 6.395, 18.496], [7.149, 3.747, 14.5], [4.526, 7.7, 17.607], [2.141, 7.856, 23.104], [2.139, 4.356, 23.111], [8.649, 4.361, 21.506], [9.962, 1.187, 17.739], [8.799, 7.681, 19.288], [8.649, 0.865, 21.506], [7.39, 0.861, 23.088], [4.682, 6.106, 19.907], [3.164, 0.819, 19.442], [8.68, 9.611, 23.456], [0.683, 2.906, 17.363], [4.534, 9.726, 19.807], [8.665, 1.085, 19.335], [3.396, 4.348, 21.527], [0.99, 9.608, 23.532], [4.806, 9.607, 21.997], [8.848, 9.449, 16.669], [2.141, 0.857, 23.106], [5.715, 4.518, 17.568], [0.677, 7.861, 21.71], [8.81, 4.37, 19.456], [6.241, 9.611, 23.518], [8.681, 6.115, 23.458], [10.545, 5.122, 14.861], [8.651, 7.859, 21.503], [5.486, 9.56, 15.949], [7.465, 2.858, 19.198], [5.919, 0.861, 21.703], [0.335, 9.797, 17.684], [5.498, 9.552, 18.033], [6.744, 7.071, 13.697], [7.84, 8.32, 14.62], [6.927, 8.248, 18.694], [5.917, 2.254, 16.08], [2.281, 4.77, 12.934], [7.567, 5.938, 19.395], [8.397, 6.774, 16.798], [2.378, 7.159, 19.308], [8.921, 7.165, 11.084], [4.279, 1.666, 11.247], [3.38, 1.041, 15.364], [4.326, 7.832, 15.632], [1.539, 9.84, 16.175], [9.508, 3.508, 13.322], [1.564, 8.331, 14.999], [7.328, 10.063, 15.449]]}, "run_times": ["melt and quench of 2 cells with the learned potential PET-MAD, 64 runs (160 atoms): 2,010 to 4,848 s each on 4 vCPUs (AMD EPYC, Intel Xeon).", "r²SCAN relaxation, 128 runs (160 atoms): 110 to 1,041 s each on 16 vCPUs (AMD EPYC, Intel Xeon).", "HSE06 single point, 4 runs (160 atoms): 398 to 559 s each on 16 vCPUs (AMD EPYC)."]}